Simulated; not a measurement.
{"formula": "La2PdPt3Si4", "space_group": "P-4m2", "property": "Bader charges", "method": {"name": "r²SCAN, with Bader's analysis of the density", "program": "our DFT code", "known_error": "In our tests on over 100 crystals, our DFT code's and VASP's mean charges of an element differed by 0.01 e in the median, and by about 0.3 e at most, in perchlorates, where our DFT code's match a calculation with all the electrons."}, "notes": ["Sites are numbered by element in the order of the structure's list, and are given only where an element's atoms differ by 0.05 e or more.", "A Bader charge is not an oxidation state: in a salt it's usually smaller, and in an alloy it also counts how the atoms share the space.", "Our own script averages the atoms' charges, and gives any maximum of the density on a bond between two like atoms of a non-metal or metalloid to those atoms.", "Electrons between the atoms, as in an electride, count as an atom's unless the density has a maximum there.", "The values leave out spin–orbit coupling."], "structure": {"cell": {"a": 4.307, "c": 9.862}, "sites": [["La", "2g", 0, 0.5, 0.2558], ["Pd", "1a", 0, 0, 0], ["Pt", "1b", 0.5, 0.5, 0], ["Pt", "2g", 0, 0.5, 0.6197], ["Si", "1c", 0.5, 0.5, 0.5], ["Si", "1d", 0, 0, 0.5], ["Si", "2g", 0, 0.5, 0.8713]], "relaxed_in": "r²SCAN", "starting_structure": "a calculated one from the Alexandria database"}, "values": {"mean_charges_e": {"La": 1.62, "Pd": -0.69, "Pt": -1.7, "Si": 0.64}, "charges_of_unlike_sites_e": {"Pt1": -1.32, "Pt2": -1.9, "Si1": 0.81, "Si2": 0.82, "Si3": 0.47}, "mean_basin_volumes_Å3": {"La": 20.1, "Pd": 18.9, "Pt": 23.7, "Si": 13.1}}, "ground_state": {"method": "r²SCAN", "program": "our DFT code", "energy_above_hull_meV_per_atom": 0, "magnetic_order": "none"}, "run_times": {"this_property": ["Our DFT code, r²SCAN single point with Bader charges (10 atoms, 486 k-points): 42 s on 4 vCPUs (AMD EPYC)."]}}